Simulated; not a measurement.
{"formula": "Ca2PbAlF9", "space_group": "P-1", "property": "lattice thermal conductivity", "of": {"temperature_K": 300}, "method": {"name": "the phonons' Boltzmann equation with three-phonon, four-phonon and isotope scattering, and wave-like tunnelling between branches, on forces from r²SCAN+rVV10", "program": "The DFT code, phono3py 4.13 and FourPhonon 1.3, with our own scripts for the force constants", "known_error": "In our test of r²SCAN near 300 K on 7 crystals with such strongly damped phonons, it was typically a factor of 1.4 from the measured value, and mostly too low."}, "notes": ["The conductivity is a mean over directions, for the perfect lattice as it is at 0 K, whether or not that survives to this temperature.", "The force constants were fitted to the forces in 142 randomly displaced supercells, with Born charges found by perturbation theory with r²SCAN.", "The strongest bonds set the cubic forces' share, which says little of a loosely held atom.", "The carriers' medians are weighted by the heat that each mode carries, and that of the free path needn't be the product of the other two. These medians follow whichever modes still carry the heat, so more scattering can raise them.", "Branches are counted from the lowest at each wavevector.", "The phonons' mesh has 243 wavevectors, and a listed mode's share of the heat is that of all its equivalent wavevectors together. The modes nearest Γ also stand for the longer waves that the mesh misses, so their shares, and those of the lowest frequencies, depend on the mesh.", "Tunnelling between branches is in the conductivity, and is left out of the shares of the heat and of the medians.", "An element's sites are numbered in the order in which the structure lists them.", "Wavevectors q are in the reciprocal axes of the conventional cell.", "The vibrations are calculated without spin–orbit coupling, which can shift them with such heavy atoms.", "The remaining notes are on the crystal's structure and ground state.", "Without spin–orbit coupling, the gap in r²SCAN+rVV10 of a halide of Tl or Pb is typically about 10% too narrow.", "With spin–orbit coupling a gap in r²SCAN+rVV10 is usually too narrow, so it needn't be nearer the real one than the gap without."], "caution": "Some of these results are doubtful; see the notes after them.", "values": {"conductivity_W_per_m_K": 1.4, "conductivity_by_axis_W_per_m_K": {"a": 1.6, "b": 1.6, "c": 1.1}, "principal_conductivities_W_per_m_K": [1.1, 1.4, 1.9], "isotopically_pure_conductivity_W_per_m_K": 1.4, "conductivity_in_100_nm_grains_W_per_m_K": 1.3, "conductivity_by_axis_within_one_100_nm_grain_W_per_m_K": {"a": 1.4, "b": 1.5, "c": 1.0}, "frequency_below_which_heat_is_carried_in_100_nm_grains_cm-1": {"50%": 70, "90%": 322}, "percent_of_heat_by_the_lowest_three_branches_in_100_nm_grains": 40, "lattice_thermal_diffusivity_mm2_per_s": 0.54, "isochoric_heat_capacity_MJ_per_m3_K": 2.68, "heat_carriers": {"median_free_path_nm": 3.7, "median_speed_km_per_s": 1.8, "median_lifetime_ps": 2.8, "percent_of_heat_capacity_that_carries_half_the_heat": 1.3}, "frequency_below_which_heat_is_carried_cm-1": {"50%": 54, "90%": 306}, "percent_of_heat_by_frequency_cm-1": {"0 to 50": 46, "50 to 100": 17, "100 to 150": 8, "150 to 200": 6, "200 to 250": 6, "250 to 300": 6, "300 to 350": 4, "350 to 400": 2, "over 400": 4}, "percent_of_heat_by_branch": {"1": 19, "2": 18, "3": 11, "4": 4, "5": 5, "6": 1, "7 to 78": 42}, "modes_that_carry_the_most_heat": [{"branch": 2, "at": "q = (0, 0, 1/3)", "equivalent_wavevectors": 2, "frequency_cm-1": 24, "speed_km_per_s": 2.6, "lifetime_ps": 18, "percent_of_heat": 3.2}, {"branch": 3, "at": "q = (1/9, 0, 0)", "equivalent_wavevectors": 2, "frequency_cm-1": 31, "speed_km_per_s": 3.5, "lifetime_ps": 14, "percent_of_heat": 3.1}, {"branch": 3, "at": "q = (0, 1/9, 0)", "equivalent_wavevectors": 2, "frequency_cm-1": 32, "speed_km_per_s": 3.7, "lifetime_ps": 13, "percent_of_heat": 3.1}, {"branch": 1, "at": "q = (1/9, 0, 0)", "equivalent_wavevectors": 2, "frequency_cm-1": 16, "speed_km_per_s": 2.4, "lifetime_ps": 30, "percent_of_heat": 3.0}, {"branch": 1, "at": "q = (0, 1/9, 0)", "equivalent_wavevectors": 2, "frequency_cm-1": 16, "speed_km_per_s": 2.5, "lifetime_ps": 27, "percent_of_heat": 2.9}, {"branch": 2, "at": "q = (1/9, −1/9, 0)", "equivalent_wavevectors": 2, "frequency_cm-1": 24, "speed_km_per_s": 2.4, "lifetime_ps": 23, "percent_of_heat": 2.1}, {"branch": 2, "at": "q = (1/9, 1/9, 0)", "equivalent_wavevectors": 2, "frequency_cm-1": 27, "speed_km_per_s": 2.6, "lifetime_ps": 19, "percent_of_heat": 2.0}, {"branch": 2, "at": "q = (1/9, 0, 0)", "equivalent_wavevectors": 2, "frequency_cm-1": 21, "speed_km_per_s": 2.7, "lifetime_ps": 13, "percent_of_heat": 1.8}], "heat_capacity_weighted_anharmonic_linewidth_percent_of_frequency": 4.3, "cubic_forces_at_classical_thermal_displacements_percent_of_harmonic": 17, "four_phonon_percent_of_heat_carrying_phonons_scattering": 11, "tunnelling_percent_of_conductivity": 37}, "structure": {"cell": {"a": 5.318, "b": 5.321, "c": 12.128, "alpha": 91.74, "beta": 100.88, "gamma": 91.45}, "sites": [["Ca", "2i", 0.0417, 0.2587, 0.1144], ["Ca", "2i", 0.4493, 0.2344, 0.8861], ["Pb", "2i", 0.2771, 0.7761, 0.6043], ["Al", "2i", 0.2042, 0.7074, 0.3188], ["F", "2i", 0.0415, 0.9089, 0.4018], ["F", "2i", 0.0855, 0.3915, 0.7783], ["F", "2i", 0.1538, 0.4496, 0.4053], ["F", "2i", 0.2506, 0.0108, 0.0054], ["F", "2i", 0.2516, 0.507, 0.001], ["F", "2i", 0.2547, 0.8874, 0.7897], ["F", "2i", 0.2591, 0.9518, 0.2251], ["F", "2i", 0.3732, 0.4977, 0.2351], ["F", "2i", 0.4954, 0.2029, 0.592]], "relaxed_in": "r²SCAN+rVV10", "starting_structure": "a measured one from the Crystallography Open Database"}, "ground_state": {"method": "r²SCAN+rVV10", "program": "dft", "energy_above_hull_meV_per_atom": 0, "magnetic_order": "none"}, "notes_on_the_results": {"notes": ["The direction of the lowest principal value lies 12° from the normal to a and b.", "The conductivity would be 8% higher without four-phonon scattering, and unchanged in the relaxation-time approximation.", "Our own correction for the longest sound waves, which phono3py's mesh samples poorly, gives 9% of the conductivity.", "The grains' walls are taken to scatter every phonon. The conductivity in grains includes 0.54 W/(m K) of tunnelling, which was calculated again with the walls' scattering added to the modes' widths. The values by axis within one grain include tunnelling.", "Tunnelling isn't calculated again for the mean values without four-phonon scattering and with one isotope of each element, but is held at 0.54 W/(m K).", "By the fitted force constants, the lowest optical mode at Γ is 48 cm⁻¹, with 44% of its kinetic energy on F (11% on F2 and 11% on F7), 40% on Pb and 15% on Ca; and the lowest mode of the waves that double the cell, at q = (0, 0, 1/2), is 24 cm⁻¹, with 51% of its kinetic energy on F, 26% on Ca (13% on Ca2 and 13% on Ca1) and 16% on Pb. Under 40 cm⁻¹ the fit can be off by tens of cm⁻¹, and can hide a weak instability. A mode can be low because its atoms are heavy, so these shares needn't show which atom is held most loosely.", "At 300 K its phonons are strongly damped. Heat then also shifts their frequencies, which is left out, and can change the value by a third or more.", "A separate calculation of its harmonic spectrum, by frozen waves, found no imaginary mode at its own wavevectors."]}, "run_times": {"this_property": ["Drawing of randomly displaced supercells: 5 s on 4 vCPUs (AMD EPYC).", "r²SCAN+rVV10 single point, 118 runs: from 5 s (104 atoms, 2 k-points) to 84 s (130 atoms, 2×2×2 k-mesh) on 16 vCPUs, summing to 36 min.", "r²SCAN+rVV10 single point, 28 runs (78 atoms, 2 k-points): 16 to 40 s each on 4 vCPUs (Intel Xeon), summing to 11 min.", "r²SCAN DFPT permittivity and Born charges with their ground state (26 atoms, 32 k-points, further k-points of its own for the field's response): 16 s on 16 vCPUs (AMD EPYC).", "phono3py and FourPhonon, phonon Boltzmann transport with three-phonon scattering and randomly sampled four-phonon processes, after a fit of force constants to given forces (26 atoms, 243 three-phonon q-points): 34 min on 16 vCPUs (AMD EPYC).", "Together these used 19 vCPU-hours."]}}